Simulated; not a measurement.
{"formula": "Mg6In2Ga", "space_group": "P-62m", "property": "electric field gradients and quadrupole couplings", "method": {"name": "r²SCAN", "program": "dft", "known_error": "In our tests on 74 crystals, 83 quadrupole couplings of various elements lay typically 10% from the measured ones, and within 25% four times in five, though small ones can be far off."}, "notes": ["The gradients are for atoms at rest. Vzz is the tensor's principal value of largest size. A coupling is the size of eQVzz/h, for the isotope's tabulated quadrupole moment Q (Stone, IAEA, INDC(NDS)-0833, 2021). A site's number counts its element's sites in the structure's order.", "Spin–orbit coupling is left out, which can move the gradients at and beside In. In our tests it moved some heavy elements' by next to nothing, and Bi's in Bi₂Se₃ by over half."], "caution": "Some of these results are doubtful; see the notes after them.", "structure": {"cell": {"a": 7.995, "c": 3.532}, "sites": [["Mg", "3f", 0.2674, 0, 0], ["Mg", "3g", 0.6292, 0, 0.5], ["In", "2c", "1/3", "2/3", 0], ["Ga", "1b", 0, 0, 0.5]], "relaxed_in": "r²SCAN", "starting_structure": "a calculated one from the Alexandria database"}, "values": {"sites": {"Mg1": {"Vzz_1e21_V_per_m2": 0.58, "asymmetry": 0.05, "isotope": "25Mg", "quadrupole_coupling_size_MHz": 2.77, "highest_NQR_line_MHz": 0.83}, "Mg2": {"Vzz_1e21_V_per_m2": -0.17, "asymmetry": 0.65, "isotope": "25Mg", "quadrupole_coupling_size_MHz": 0.806, "highest_NQR_line_MHz": 0.226}, "In": {"Vzz_1e21_V_per_m2": 14.3, "asymmetry": 0.0, "isotope": "115In", "quadrupole_coupling_size_MHz": 267, "highest_NQR_line_MHz": 44.6}, "Ga": {"Vzz_1e21_V_per_m2": 6.42, "asymmetry": 0.0, "Vzz_axis": "along c", "isotope": "69Ga", "quadrupole_coupling_size_MHz": 26.5, "highest_NQR_line_MHz": 13.3}}}, "ground_state": {"method": "r²SCAN", "program": "dft", "energy_above_hull_meV_per_atom": 0, "magnetic_order": "none"}, "notes_on_the_results": {"notes": ["By Löwdin's projections, Ga's p orbital along the axis of Vzz holds 1.03 electrons, and the two across it 1.38 each on average. These counts move charge from anions to cations, so they compare only between sites with like neighbours, and to about 0.03 electron. In our tests such counts followed large changes of a gradient, but not always those of about 10%.", "At Mg1, Mg2 and In, a coarser mesh of k-points may change the gradient by up to a quarter, or by 0.04 × 10²¹ V/m² where it is small."]}, "run_times": {"this_property": ["r²SCAN single point with electric field gradients (9 atoms, 2,783 k-points): 20 s on 16 vCPUs (AMD EPYC).", "r²SCAN single point with electric field gradients (9 atoms, 1,152 k-points): 26 s on 4 vCPUs (AMD EPYC).", "r²SCAN single point (9 atoms, 686 k-points): 33 s on 4 vCPUs (AMD EPYC).", "Together these used 9.3 vCPU-minutes."]}}